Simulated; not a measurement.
{"formula": "LaNi4B", "space_group": "P6/mmm", "property": "orbital make-up of the electronic states", "method": {"name": "r²SCAN, with Löwdin's projections of the states", "program": "our DFT code", "known_error": "In our tests on 61 crystals, our DFT code and VASP agreed within 0.05 eV on a centre and 1 point on a share nine times in ten, but another choice of orbitals often changes a share by 10 to 60% of itself, and typically moves a centre by 0.1 eV, or by 0.3 for an early metal's d and 0.7 for a metal's p."}, "notes": ["Our DFT code projects the states on free atoms' orbitals, made orthogonal by Löwdin's method, and our own script averages over energy, so counts and shares are approximate.", "A shell's centre is the mean energy of the middle 80% of its filled states, over all its element's atoms, and its marks are the means around their 10% and 90% points. Its count includes its share of the bonds, so a formally empty shell has one too.", "Energies are from the Fermi level, and states are counted down to −12 eV, or −17 for La 5d and B 2p. A shell may have gaps between its marks, so its centre is a mean and needn't be a level. Weight in a distant band can pull a mark far out, and the centre too.", "Densities of states are of both spins, and are converged to about 5%, except beside narrow peaks and in dips. Those at the Fermi level are averaged over about 0.1 eV, so beside a steep edge they take in its tail.", "The rest of the states lies in shells that aren't named, such as most elements' outer s, or in no orbital, as between the atoms. Most metals' empty p shells aren't projected on, so their neighbours' counts and shares take in part of that weight.", "The d shell of La is wide enough to take in part of the neighbours' states, so its weight in the filled states and at the Fermi level can be too high.", "The f shell of La is empty in the free atom, so its count is mixed in from other states, and its weight in the filled states and at the Fermi level depends much on the projection."], "values": {"filled_shells": {"La 5d": {"electrons_per_atom": 2.4, "centre_eV": -3.16, "lower_mark_eV": -6.9, "upper_mark_eV": -1.0}, "La 4f": {"electrons_per_atom": 0.3, "centre_eV": -2.15, "lower_mark_eV": -4.3, "upper_mark_eV": -0.6}, "Ni 3d": {"electrons_per_atom": 8.8, "centre_eV": -2.11, "lower_mark_eV": -3.8, "upper_mark_eV": -0.7}, "B 2p": {"electrons_per_atom": 2.7, "centre_eV": -4.34, "lower_mark_eV": -7.1, "upper_mark_eV": -1.4}}, "states_at_the_fermi_level_per_eV_per_atom": 0.4, "mean_states_per_eV_per_atom_in_ranges_from_the_fermi_level": {"−1.5 to 0 eV": 1.26, "−0.3 to 0 eV": 0.4, "0 to 0.3 eV": 0.56, "0 to 1.5 eV": 0.54}, "shares_at_the_fermi_level_percent": {"Ni 3d": 57, "La 5d": 15, "B 2p": 9, "La 4f": 2, "the rest": 17}, "states_at_the_fermi_level_per_eV_per_atom_of_its_element": {"La 5d": 0.37, "La 4f": 0.044, "Ni 3d": 0.35, "B 2p": 0.22}}, "structure": {"cell": {"a": 5.074, "c": 6.931}, "sites": [["La", "1a", 0, 0, 0], ["La", "1b", 0, 0, 0.5], ["Ni", "2c", "1/3", "2/3", 0], ["Ni", "6i", 0.5, 0, 0.2946], ["B", "2d", "1/3", "2/3", 0.5]], "relaxed_in": "r²SCAN", "starting_structure": "a calculated one from the Materials Project"}, "ground_state": {"method": "r²SCAN", "program": "our DFT code", "energy_above_hull_meV_per_atom": 0, "magnetic_order": "none"}, "notes_on_the_results": {"notes": ["Within 1.5 eV of the Fermi level the density of states, per eV and atom and averaged over about 0.1 eV, is highest (2.67) at the lower end of that range. Within 1.5 eV of the Fermi level it is lowest (0.34) at +0.60 eV."]}, "run_times": {"this_property": ["Our DFT code, r²SCAN single point with density of states (12 atoms, 320 k-points, 2,250-point k-mesh for the density of states): 15 s on 16 vCPUs (AMD EPYC)."]}}